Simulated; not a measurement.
{"formula": "Ag2PbP2O7", "space_group": "P-1", "property": "electric field gradients and quadrupole couplings", "method": {"name": "r²SCAN", "program": "dft", "known_error": "In our tests on 74 crystals, 83 quadrupole couplings of various elements lay typically 10% from the measured ones, and within 25% four times in five, though small ones can be far off."}, "notes": ["The gradients are for atoms at rest. Vzz is the tensor's principal value of largest size. A coupling is the size of eQVzz/h, for the isotope's tabulated quadrupole moment Q (Stone, IAEA, INDC(NDS)-0833, 2021). A site's number counts its element's sites in the structure's order.", "Spin–orbit coupling is left out, which can move the gradients at and beside Pb. In our tests it moved some heavy elements' by next to nothing, and Bi's in Bi₂Se₃ by over half.", "We haven't compared a gradient at Pb with measurement, so the known error doesn't cover it.", "The remaining notes are on the crystal's structure and ground state.", "r²SCAN puts Cu's and Ag's filled d levels too high, so such a compound's gap is typically 0.8 to 1.5 eV too narrow, and can close."], "values": {"sites": {"Ag1": {"Vzz_1e21_V_per_m2": -5.88, "asymmetry": 0.67}, "Ag2": {"Vzz_1e21_V_per_m2": 9.37, "asymmetry": 0.67}, "Pb": {"Vzz_1e21_V_per_m2": -13.8, "asymmetry": 0.47}, "P1": {"Vzz_1e21_V_per_m2": 6.06, "asymmetry": 0.43}, "P2": {"Vzz_1e21_V_per_m2": 5.77, "asymmetry": 0.12}, "O1": {"Vzz_1e21_V_per_m2": 7.57, "asymmetry": 0.57, "Vzz_axis": "towards a neighbouring P", "isotope": "17O", "quadrupole_coupling_size_MHz": 4.68, "highest_NQR_line_MHz": 1.33}, "O2": {"Vzz_1e21_V_per_m2": 7.97, "asymmetry": 0.41, "Vzz_axis": "towards a neighbouring P", "isotope": "17O", "quadrupole_coupling_size_MHz": 4.93, "highest_NQR_line_MHz": 1.43}, "O3": {"Vzz_1e21_V_per_m2": 7.7, "asymmetry": 0.36, "Vzz_axis": "towards a neighbouring P", "isotope": "17O", "quadrupole_coupling_size_MHz": 4.77, "highest_NQR_line_MHz": 1.39}, "O4": {"Vzz_1e21_V_per_m2": 8.59, "asymmetry": 0.16, "Vzz_axis": "towards a neighbouring P", "isotope": "17O", "quadrupole_coupling_size_MHz": 5.31, "highest_NQR_line_MHz": 1.59}, "O5": {"Vzz_1e21_V_per_m2": 8.23, "asymmetry": 0.37, "Vzz_axis": "towards a neighbouring P", "isotope": "17O", "quadrupole_coupling_size_MHz": 5.1, "highest_NQR_line_MHz": 1.49}, "O6": {"Vzz_1e21_V_per_m2": 8.6, "asymmetry": 0.63, "Vzz_axis": "towards a neighbouring P", "isotope": "17O", "quadrupole_coupling_size_MHz": 5.32, "highest_NQR_line_MHz": 1.5}, "O7": {"Vzz_1e21_V_per_m2": 12.6, "asymmetry": 0.56, "Vzz_axis": "at 25° to its shortest bond (to P)", "isotope": "17O", "quadrupole_coupling_size_MHz": 7.77, "highest_NQR_line_MHz": 2.21}}}, "structure": {"cell": {"a": 5.333, "b": 6.976, "c": 10.257, "alpha": 106.1, "beta": 91.84, "gamma": 112.56}, "sites": [["Ag", "2i", 0.0915, 0.2752, 0.0301], ["Ag", "2i", 0.3246, 0.5717, 0.8191], ["Pb", "2i", 0.1455, 0.1395, 0.3696], ["P", "2i", 0.2791, 0.6623, 0.3626], ["P", "2i", 0.5068, 0.8858, 0.1645], ["O", "2i", 0.0308, 0.7131, 0.3392], ["O", "2i", 0.2366, 0.431, 0.274], ["O", "2i", 0.1956, 0.0307, 0.8602], ["O", "2i", 0.3124, 0.6776, 0.0548], ["O", "2i", 0.3827, 0.7087, 0.5112], ["O", "2i", 0.3986, 0.0647, 0.1944], ["O", "2i", 0.473, 0.1743, 0.6944]], "relaxed_in": "r²SCAN", "starting_structure": "a measured one from the Crystallography Open Database"}, "ground_state": {"method": "r²SCAN", "program": "dft", "energy_above_hull_meV_per_atom": 4, "magnetic_order": "none"}, "notes_on_the_results": {"notes": ["By Löwdin's projections, O4's p orbital along the axis of Vzz holds 1.57 electrons, and the two across it 1.79 each on average; O6's p orbital along the axis of Vzz holds 1.55 electrons, and the two across it 1.77 each on average; O7's p orbital along the axis of Vzz holds 1.49 electrons, and the two across it 1.80 each on average. These counts move charge from anions to cations, so they compare only between sites with like neighbours, and to about 0.03 electron. In our tests such counts followed large changes of a gradient, but not always those of about 10%."]}, "run_times": {"this_property": ["r²SCAN single point with electric field gradients (24 atoms, 140 k-points): 18 s on 16 vCPUs (AMD EPYC).", "r²SCAN single point (24 atoms, 140 k-points): 27 s on 16 vCPUs (AMD EPYC).", "Together these used 12 vCPU-minutes."]}}